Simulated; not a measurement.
{"formula": "Sc5Fe2Ag", "space_group": "I4/mcm", "property": "orbital make-up of the electronic states", "method": {"name": "r²SCAN, with Löwdin's projections of the states", "program": "our DFT code", "known_error": "In our tests on 61 crystals, our DFT code and VASP agreed within 0.05 eV on a centre and 1 point on a share nine times in ten, but another choice of orbitals often changes a share by 10 to 60% of itself, and typically moves a centre by 0.1 eV, or by 0.3 for an early metal's d and 0.7 for a metal's p."}, "notes": ["Our DFT code projects the states on free atoms' orbitals, made orthogonal by Löwdin's method, and our own script averages over energy, so counts and shares are approximate.", "A shell's centre is the mean energy of the middle 80% of its filled states, over all its element's atoms, and its marks are the means around their 10% and 90% points. Its count includes its share of the bonds, so a formally empty shell has one too.", "Energies are from the Fermi level, and states are counted down to −12 eV, or −17 for Sc 3d. A shell may have gaps between its marks, so its centre is a mean and needn't be a level. Weight in a distant band can pull a mark far out, and the centre too.", "Densities of states are of both spins, and are converged to about 5%, except beside narrow peaks and in dips. Those at the Fermi level are averaged over about 0.1 eV, so beside a steep edge they take in its tail.", "The rest of the states lies in shells that aren't named, such as most elements' outer s, or in no orbital, as between the atoms. Most metals' empty p shells aren't projected on, so their neighbours' counts and shares take in part of that weight.", "The d shell of Sc is wide enough to take in part of the neighbours' states, so its weight in the filled states and at the Fermi level can be too high.", "The remaining notes are on the crystal's structure and ground state.", "r²SCAN puts the magnetic metals Cr, Fe and Co too low in energy beside many of their compounds, so one that has been made can seem unstable, most of all where that element is among its competing phases.", "r²SCAN can give a metal moments that are too large, or that the real one lacks, and can choose the wrong order."], "structure": {"cell": {"a": 7.264, "c": 12.167}, "sites": [["Sc", "4c", 0, 0, 0], ["Sc", "16l", 0.1636, 0.6636, 0.1402], ["Fe", "8h", 0.3812, 0.8812, 0], ["Ag", "4a", 0, 0, 0.25]], "relaxed_in": "r²SCAN", "starting_structure": "a guess, made by putting other elements into a known structure and scaling its cell"}, "values": {"filled_shells": {"Sc 3d": {"electrons_per_atom": 1.9, "centre_eV": -1.38, "lower_mark_eV": -3.5, "upper_mark_eV": -0.2}, "Fe 3d": {"electrons_per_atom": 6.8, "centre_eV": -2.42, "lower_mark_eV": -3.6, "upper_mark_eV": -0.8}, "Ag 4d": {"electrons_per_atom": 9.7, "centre_eV": -5.29, "lower_mark_eV": -5.4, "upper_mark_eV": -5.1}}, "states_at_the_fermi_level_per_eV_per_atom": 0.87, "mean_states_per_eV_per_atom_in_ranges_from_the_fermi_level": {"−1.5 to 0 eV": 0.93, "−0.3 to 0 eV": 0.97, "0 to 0.3 eV": 0.74, "0 to 1.5 eV": 1.27}, "shares_at_the_fermi_level_percent": {"Sc 3d": 68, "Fe 3d": 15, "the rest": 17}, "states_at_the_fermi_level_per_eV_per_atom_of_its_element": {"Sc 3d": 0.95, "Fe 3d": 0.51, "Ag 4d": 0.034}}, "ground_state": {"method": "r²SCAN", "program": "our DFT code", "energy_above_hull_meV_per_atom": 78, "magnetic_order": "ferromagnetic"}, "notes_on_the_results": {"notes": ["Within 1.5 eV of the Fermi level the density of states, per eV and atom and averaged over about 0.1 eV, is highest (1.67) at +0.70 eV. Within 1.5 eV of the Fermi level it is lowest (0.61) at the lower end of that range."]}, "run_times": {"this_property": ["Our DFT code, r²SCAN single point with density of states (16 atoms, 6×6×6 k-mesh, 11×11×11 k-mesh for the density of states, spin-polarised): 55 s on 16 vCPUs (AMD EPYC)."]}}